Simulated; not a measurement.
{"step": "CH3OH* → CH2OH* + H*", "covered_by": "tmm*, 3 in the cell, or 2.9 a nm²", "abbreviations": {"tmm": "trimethylenemethane, C4H6"}, "face": "Ru(0001)", "about": "Part of a network of reactions for the thermal atomic layer deposition of Ru on itself. The slab was cut from the crystal at rev-vdW-DF2's lattice (a = 2.711, c = 4.276 Å), and is 6.4 Å thick, with its lowest 50% of atoms held. In rev-vdW-DF2's tests of this slab with Cl, CO and an adatom, a finer k-mesh than the energies' moved an energy of adsorption by up to 0.01 eV (0.5%), a wider cell (where the site was the same) by 0.01 eV (0.6%), and more held layers by 0.07 eV (3.3%), where the percentages are of those energies' mean size.", "method": "Plane-wave PAW DFT in our DFT code. rev-vdW-DF2 made the structures and vibrations, from starts that learned potentials proposed, and r²SCAN+rVV10, optB88-vdW and RPBE are single points on those structures. optB88-vdW is close kin to rev-vdW-DF2, so their agreement shows little. RPBE has no dispersion, so it binds large fragments too weakly, to the slab and to each other. A star marks what is adsorbed. Energies are electronic, with no zero-point energy unless they say so. PET-MAD ran with D3 dispersion. The slab is Ru64, with its lowest 32 atoms held, in a cell of 1.02 nm² by 25 Å, with a dipole correction. Its k-mesh is 2×2 shifted for structures and 3×3 shifted for energies, which are extrapolated from a Gaussian smearing of 0.2 eV. Each energy had a search for lower electronic states. rev-vdW-DF2's also tested for a magnet, and the other methods have spin only where it found one. In a bond or a structure the slab's atoms are marked (s) and the layer's (l), and z is from the slab's highest atom under the layer alone. Atoms count as bonded within 1.22 times the sum of their covalent radii plus 0.1 Å, and hollows of different stacking aren't told apart. Wavenumbers are with the slab held still, so by the reduced mass the stretch of a bond to one of its atoms is too low, by up to about half where that atom is much the lighter. The layer is held still too, so the stretch of a heavy atom's bond to one of its light atoms can be several times too low. The layer's copies are spectators, and whatever the equation names is added to them. Every structure has that same count, which stay whole on the slab but are arranged anew, and its energy is taken against the layer alone, as its own search arranged it, which needn't be the lowest way. What is added can squeeze the spectators into the rest of a small cell, which can cost more than on a wide face at this coverage. Only a metal atom that is added, bare or in a complex, may bond to spectators, and not if one of its ligands is their like. Any other bond to one counts as another species, and so as another step. Whether such a layer would form, or last at a process's temperature, isn't tested here. Each reactant and product is at its lowest found, in a cell of its own with the whole layer.", "the_layer_alone_in_rev-vdW-DF2": {"copies_by_their_bonds": {"C to 1 Ru (×3)": 2, "C to 1 Ru (×4)": 1}}, "search": "The learned potential PET-MAD began 18 scans and 40 guesses with the bonds half made, tried tops in 112 further arrangements of the spectators, and refined the lowest. DFT tried 2 of its lowest paths, and a lower one may exist. Moves between sites, of the spectators too, are taken to be faster than the step.", "known_errors": ["Against 15 barriers of small molecules on Ru, Rh, Ir and NiAl, derived from measurements (three are those of functionals that match molecular beams, one of them RPBE), the mean absolute error was 0.41 eV (46% of the mean size) in rev-vdW-DF2, 0.50 (55%) in r²SCAN+rVV10, 0.35 (39%) in optB88-vdW and 0.16 (18%) in RPBE. On average rev-vdW-DF2 put the 7 from the gas 0.56 eV (77%) too low, the 5 splittings on the surface 0.29 eV (31%) too low and the 3 recombinations 0.28 eV (22%) too high. In rev-vdW-DF2, 29 differences between them of over 0.2 eV (0.87 on average) were 58% off, and 86% had the right sign. So rev-vdW-DF2 missed our pass mark (0.2 eV and 25%, with differences under 50% off and 85% right in sign). RPBE met it. Trends between faces are barely tested. No measured case had a halogen, a precursor or a large ligand, or was on Mo or a silicide.", "That check is of clean faces. Among spectators only two values were checked, water's binding among O on Ru and CO's barrier to burning among O on Rh (with 0.44 of a layer, against the measured 0.5), and the mean absolute error was 0.18 eV (20% of the mean size) in rev-vdW-DF2, 0.33 (37%) in r²SCAN+rVV10, 0.18 (21%) in optB88-vdW and 0.27 (30%) in RPBE. These are too few for a pass.", "A lower arrangement may exist. A fragment that is no step's reactant has seldom had such a start.", "Of 161 random states and tops on covered faces, a search twice as long from another seed found one lower by over 0.1 eV for 29 (18%), by 1.12 eV at most, and only a higher one for 25. It found one for 1 of the 2 that had none.", "In 14 random cases with no spin in the narrower cells, VASP's r²SCAN+rVV10 gave the saddles' heights over their two ends within 0.008 eV of this program's on average (1.0% of their mean size), and 0.04 eV at worst."], "outcome": "The top is a saddle that was converged on DFT's forces, with a negative curvature along its mode. DFT relaxations from its two sides gave the structures before and after it. Those could stop at 0.05 eV/Å, so either may be a shelf and no true minimum.", "top_above_the_reactants_eV": {"covered": {"rev-vdW-DF2": 0.8, "r²SCAN+rVV10": 0.61, "optB88-vdW": 0.98, "RPBE": 1.87, "range": "1.26 eV, 118% of their mean size (0.37 eV without RPBE)"}, "clean": {"rev-vdW-DF2": 0.66, "r²SCAN+rVV10": 0.64, "optB88-vdW": 0.77, "RPBE": 0.88}}, "top_above_the_free_molecule_eV": {"covered": {"rev-vdW-DF2": 0.54, "r²SCAN+rVV10": 0.31, "optB88-vdW": 0.65, "RPBE": 1.92, "range": "1.61 eV, 188% of their mean size (0.34 eV without RPBE)", "signs": "agree"}, "clean": {"rev-vdW-DF2": -0.1, "r²SCAN+rVV10": -0.27, "optB88-vdW": -0.01, "RPBE": 0.76}}, "top_above_the_products_eV": {"covered": {"rev-vdW-DF2": 0.6, "r²SCAN+rVV10": 0.63, "optB88-vdW": 0.59, "RPBE": 0.49, "range": "0.14 eV, 24% of their mean size (0.04 eV without RPBE)"}, "clean": {"rev-vdW-DF2": 0.91, "r²SCAN+rVV10": 0.99, "optB88-vdW": 0.87, "RPBE": 0.81}}, "reaction_energy_eV": {"covered": {"rev-vdW-DF2": 0.19, "r²SCAN+rVV10": -0.01, "optB88-vdW": 0.39, "RPBE": 1.38, "range": "1.39 eV, 282% of their mean size (0.40 eV without RPBE)", "signs": "too near zero to tell"}, "clean": {"rev-vdW-DF2": -0.25, "r²SCAN+rVV10": -0.35, "optB88-vdW": -0.1, "RPBE": 0.07}}, "rise_of_the_top_from_the_clean_face_eV": {"rev-vdW-DF2": 0.64, "r²SCAN+rVV10": 0.58, "optB88-vdW": 0.66, "RPBE": 1.16, "range": "0.58 eV, 76% of their mean size (0.08 eV without RPBE)", "signs": "agree"}, "rates": {"about": "By transition-state theory, at kT/h over the highest in free energy of the top and the two sides, with no tunnelling, diffusion or count of equivalent paths. Where two fragments meet, a constant is per site, and is to be multiplied by both coverages. The adsorbate's atoms vibrate harmonically on a rigid slab, with imaginary modes and those under 50 cm⁻¹ raised to that, which understates the entropy of what is loosely bound. They leave out the layer's own vibrations and the entropy of its arrangements.", "°C": [200, 300, 400], "forward": {"rev-vdW-DF2_zero_point_change_to_the_top_eV": -0.15, "rev-vdW-DF2_prefactor_over_the_top_at_300_°C_per_s": "2.7e+10", "log10_rate_constant_per_s": {"rev-vdW-DF2": [3.6, 4.7, 5.6], "r²SCAN+rVV10": [5.5, 6.3, 6.9], "optB88-vdW": [1.6, 3.1, 4.2], "RPBE": [-7.9, -4.7, -2.5], "range": [13.4, 11.0, 9.4], "range_without_RPBE": [3.9, 3.2, 2.7]}}, "backward": {"rev-vdW-DF2_zero_point_change_to_the_top_eV": 0.0, "rev-vdW-DF2_prefactor_over_the_top_at_300_°C_per_s": "2.1e+13", "log10_rate_constant_per_s": {"rev-vdW-DF2": [6.8, 8.0, 8.8], "r²SCAN+rVV10": [6.5, 7.7, 8.6], "optB88-vdW": [6.9, 8.1, 8.9], "RPBE": [7.9, 8.9, 9.6], "range": [1.4, 1.2, 1.0], "range_without_RPBE": [0.4, 0.4, 0.3]}}, "from_the_gas": {"about": "Of an ideal gas that is trapped at every collision, and then either leaves or takes this step, on 15 sites a nm². It assumes a free way to where the path begins, which may be a ready hole in the layer, so the real chance may be orders of magnitude lower.", "collisions_per_site_and_s_at_10_Pa": [14000.0, 13000.0, 12000.0], "log10_chance_per_collision_if_the_way_in_is_free": {"rev-vdW-DF2": [-9.1, -8.2, -7.5], "r²SCAN+rVV10": [-6.6, -6.1, -5.8], "optB88-vdW": [-10.2, -9.1, -8.3], "RPBE": [-23.8, -20.3, -17.9], "range": [17.2, 14.2, 12.1], "range_without_RPBE": [3.6, 3.0, 2.5]}}}, "in_rev-vdW-DF2": {"apart": {"CH3OH*": "it lies clear of the slab", "CH2OH*": "C to 2 Ru; O to 1 Ru", "H*": "H to 3 Ru"}, "along_the_path": {"before": {"eV_against_the_top_on_the_structures_mesh": -0.69, "parting_C1–H4_Å": 1.11, "bonded": "no bond to the slab"}, "top": {"eV_against_the_top_on_the_structures_mesh": 0.0, "parting_C1–H4_Å": 1.46, "bonded": "C to 1 Ru; H to 1 Ru; O to 1 Ru"}, "after": {"eV_against_the_top_on_the_structures_mesh": -0.73, "parting_C1–H4_Å": 2.47, "bonded": "C to 1 Ru; H to 3 Ru; O to 1 Ru"}}, "at_the_top": {"bonds_to_the_slab_Å": {"C1–Ru(s)": [2.33], "H4–Ru(s)": [1.71], "O5–Ru(s)": [2.38]}, "own_bonds_Å": {"C1–H2": 1.09, "C1–H3": 1.1, "C1–O5": 1.44, "O5–H6": 0.99}, "bader_charge_e": -0.19, "bader_charges_e": {"C1": 0.29, "H2": 0.04, "H3": 0.03, "H4": -0.03, "O5": -1.04, "H6": 0.53}, "work_function_eV": {"the_layer_alone": 4.04, "with_it": 3.94}, "wavenumbers_cm-1": "945i 136 151 188 234 400 469 669 742 918 1052 1153 1301 1397 1709 2920 3028 3325", "to_the_nearest_spectators_Å": ["H2–H(l) 1.97", "O5–H(l) 2.66", "O5–C(l) 3.11"], "structure_Å": "C1 0.00 0.00 2.24; H2 0.15 1.08 2.35; H3 0.49 -0.51 3.08; H4 0.49 -1.04 1.34; O5 -1.42 -0.22 2.26; H6 -1.57 -1.19 2.17; Ru(s) 0.70 0.02 0.01; Ru(s) -1.98 -0.01 -0.05; H(l) 1.91 1.90 2.63; H(l) -4.06 0.01 2.58; C(l) -2.83 2.56 2.09"}}, "notes": ["CH3OH* is bound differently on the clean face (O to 1 Ru), so the two faces' values are of unlike states."], "run_times": ["a search for a fragment's layers with the learned potential PET-MAD (124 atoms): 1,843 s on 16 vCPUs (AMD EPYC).", "anneals by molecular dynamics, and relaxations with a learned potential, and not DFT (94 atoms): 102 s on one shared H100.", "relaxations with a learned potential, and not DFT (94 atoms): 1 s on one shared H100.", "rev-vdW-DF2 relaxation of a slab in our DFT code, 4 runs (94 atoms): 94 to 155 s each on 16 vCPUs (AMD EPYC).", "rev-vdW-DF2 single point on a slab in our DFT code, with a search for lower electronic states, 3 runs (94 to 100 atoms): 31 to 447 s each on 16 vCPUs (AMD EPYC, Intel Xeon).", "a search for a fragment's poses with the learned potential PET-MAD (70 atoms): 134 s on 16 vCPUs (AMD EPYC).", "a search for a step's saddles with the learned potential PET-MAD, 2 runs (70 to 100 atoms): 579 to 3,116 s each on 16 vCPUs (AMD EPYC, Intel Xeon).", "a search for a fragment's poses among spectators with the learned potential PET-MAD (100 atoms): 346 s on 16 vCPUs (Intel Xeon).", "rev-vdW-DF2 search for a saddle and its ends in our DFT code, with the learned potential PET-MAD choosing the steps (100 atoms): 1,033 s on 16 vCPUs (Intel Xeon).", "r²SCAN+rVV10 single point on a slab in our DFT code, with a search for lower electronic states, 2 runs (94 to 100 atoms): 135 to 139 s each on 16 vCPUs (AMD EPYC).", "optB88-vdW single point on a slab in our DFT code, with a search for lower electronic states, 2 runs (94 to 100 atoms): 70 to 142 s each on 16 vCPUs (AMD EPYC, Intel Xeon).", "RPBE single point on a slab in our DFT code, with a search for lower electronic states, 2 runs (94 to 100 atoms): 39 to 52 s each on 16 vCPUs (AMD EPYC).", "rev-vdW-DF2 force constants of an adsorbate by finite differences in our DFT code (100 atoms): 495 s on 16 vCPUs (AMD EPYC)."]}